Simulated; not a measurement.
{"formula": "Sr3Ga4O9", "space_group": "P-1", "property": "core-level shift in X-ray photoemission", "of": {"line": "Ga 2p", "reference": "gallium, in space group 64"}, "method": {"name": "r²SCAN without spin–orbit coupling, with a core electron taken out of one atom in a supercell of 64 atoms, and the valence electrons relaxed (ΔSCF). Our own script subtracts the reference crystal's result", "program": "VASP 6.6.1, with our DFT code and pydefect 0.10.1 for a charged supercell's images", "known_error": "In our tests on 16 lines of oxides with a gap, 11 shifts were 0.4 to 1.5 eV above the measured ones, by 1.1 on average, and the others, which were Ti's and those of the narrow-gap Bi₂O₂Se, were up to 0.8 below them."}, "notes": ["The hole leaves the supercell charged. The screening part includes a correction of +0.65 eV for its periodic images, with the electrons' permittivity of 3.1 to 3.2 that our DFT code gives in r²SCAN.", "Counted from the valence band's top, as the known error's measurements of such crystals are too, a shift tells as much of that top as of the atom's charge. Counted from the Fermi level, as most spectra are, the line would lie higher by up to that top's real distance from the conduction band. The top is r²SCAN's, whose error differs between kinds of state, so a small shift between two crystals with unlike tops may be the functional's.", "The sites of Ga are numbered as the structure lists them, and a value without a site is the mean over its atoms.", "A positive shift is a higher binding energy than the reference's. The initial-state part is from the level's depth in the ground state, and the screening part is positive where the hole is screened less well than in the reference. Satellites, vibrations and surfaces are left out.", "The level's depth is from the crystal's own cell, and the screening part from two runs of the supercell with the same settings, with the hole and without. There the hole's atom is a species of its own, and the others may have softer PAW files.", "The reference was calculated at its measured structure.", "The remaining notes are on the crystal's structure and ground state.", "The gap in r²SCAN is typically 20 to 30% too narrow, by our tests."], "values": {"binding_energy_from_the_valence_band_top_eV": 1115.1, "binding_energy_shift_eV": -1.3, "initial_state_part_eV": -3.6, "screening_part_eV": 2.29, "binding_energy_from_the_valence_band_top_by_site_eV": {"Ga1": 1114.99, "Ga2": 1115.11, "Ga3": 1115.25, "Ga4": 1115.03}, "binding_energy_shift_by_site_eV": {"Ga1": -1.41, "Ga2": -1.29, "Ga3": -1.15, "Ga4": -1.37}, "initial_state_part_by_site_eV": {"Ga1": -3.7, "Ga2": -3.6, "Ga3": -3.46, "Ga4": -3.63}, "screening_part_by_site_eV": {"Ga1": 2.29, "Ga2": 2.31, "Ga3": 2.31, "Ga4": 2.26}, "counted_from": "the valence band's top", "reference_counted_from": "the Fermi level"}, "structure": {"cell": {"a": 6.752, "b": 8.037, "c": 9.721, "alpha": 85.1, "beta": 72.56, "gamma": 74.36}, "sites": [["Sr", "2i", 0.0587, 0.0521, 0.1889], ["Sr", "2i", 0.1855, 0.5684, 0.177], ["Sr", "2i", 0.3132, 0.2148, 0.4605], ["Ga", "2i", 0.2511, 0.7496, 0.4434], ["Ga", "2i", 0.3355, 0.5515, 0.7336], ["Ga", "2i", 0.3906, 0.1709, 0.8006], ["Ga", "2i", 0.4388, 0.8055, 0.919], ["O", "2i", 0.0195, 0.8168, 0.3761], ["O", "2i", 0.206, 0.3734, 0.7632], ["O", "2i", 0.2171, 0.7409, 0.6383], ["O", "2i", 0.2425, 0.0155, 0.8984], ["O", "2i", 0.292, 0.2423, 0.2027], ["O", "2i", 0.3016, 0.6359, 0.9123], ["O", "2i", 0.377, 0.5223, 0.371], ["O", "2i", 0.4104, 0.801, 0.1143], ["O", "2i", 0.4368, 0.8973, 0.3849]], "relaxed_in": "r²SCAN", "starting_structure": "a calculated one from the Materials Project"}, "ground_state": {"method": "r²SCAN", "program": "our DFT code", "energy_above_hull_meV_per_atom": 0, "magnetic_order": "none"}, "run_times": {"this_property": ["Our DFT code, r²SCAN DFPT permittivity and Born charges with their ground state (32 atoms, 24 k-points, further k-points of its own for the field's response): 49 s on 16 vCPUs (AMD EPYC).", "pydefect, image-charge correction: 2 s on 4 vCPUs (Intel Xeon).", "Its runs, timed or not, include those on its reference."]}}